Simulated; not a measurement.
{"material": "amorphous SiO₂/largely crystalline HfO₂ with an oxide layer of 75% In and 25% Mg", "family": "dipole layers between amorphous silica and largely crystalline hafnia", "design": {"dopant": "Mg", "codopant": "In", "share": 75}, "added_cations_1e14_per_cm2": {"In": 5.44, "Mg": 1.81}, "method": "Learned potentials made this structure. NEP89 quenched the two films, and PET-MAD relaxed them, and then, with every mass set to 25 u, melted the middle of the stack at 5000 K, held it at 3200 K for 4.5 ps, cooled it to 1400 K in 9 ps and then to 100 K, and relaxed it. r²SCAN at 500 eV (PAW, Γ point, dipole correction) then relaxed it for up to 12 steps, towards 0.12 eV/Å. Atoms tagged 0 stayed where the potentials put them, and those tagged 2 moved as one body. The undoped stacks' and crystalline oxides' values were calculated beforehand in the DFT code, with the same PAW files. A threshold shift is the vacuum step of a blank, which is the same stack with a layer of HfO₂, less this stack's.", "check_against_measurements": "This method missed its check: for six elements, differences between mean shifts were 0.32 V off, where 0.25 was allowed and predicting no change gives 0.44. That supports a large change's direction, and not its size. The other quantities are unchecked. No measured shift was compared for In.", "limits": "There is no silicon channel, gate metal or fixed charge, and the layer was put at the interface by hand. The potentials have no explicit long-range electrostatics. PET-MAD's energies favour large dipoles more than r²SCAN's do, so it probably exaggerates differences between layers. The slab's free faces can set its gap. The melt's height is fixed by an assumed volume for each oxide, which the added thickness mostly repeats.", "note": "This is one small glass. Its step scatters from glass to glass by 0.6 to 1.2 V, depending on the layer, so only the mean of many is a prediction. A state's shares are as the DFT code divides it among the atoms, and another division would give other shares.", "zero_of_the_shifts": "The blank only adds HfO₂ to HfO₂, which should shift nothing, yet its vacuum step lies 0.26 ± 0.05 V from that of the stack with no layer, for an unknown cause. So the zero of these shifts is unsure by about that much, and those from the blank were mostly more negative than the measured ones.", "threshold_shift_of_all_cells_V": {"mean": -0.276, "standard_error": 0.065, "cells": 128, "mean_from_the_stack_with_no_layer": -0.012}, "r2SCAN": {"vacuum_step_hafnia_less_silica_eV": -0.558, "slab_gap_eV": 3.357, "highest_filled_state_shares": {"O": 0.95, "Si": 0.0, "Hf": 0.03, "Mg": 0.0, "In": 0.01}, "lowest_empty_state_shares": {"O": 0.57, "Si": 0.04, "Hf": 0.04, "Mg": 0.02, "In": 0.33}, "threshold_shift_V": -1.061, "largest_force_left_eV_per_angstrom": 0.104, "dopants": {"In": {"effective_coordination_number": 4.71, "oxygen_bond_angstrom": 2.133, "share_of_its_oxygens_on_Si": 0.36, "share_of_its_oxygens_on_Hf": 0.68}, "Mg": {"effective_coordination_number": 4.75, "oxygen_bond_angstrom": 2.053, "share_of_its_oxygens_on_Si": 0.67, "share_of_its_oxygens_on_Hf": 0.22}}, "Si_O_Si_bridges": 42, "oxygens_on_one_Si": 12, "O_O_bonds": 0}, "structure_from_the_learned_potentials": {"cell_angstrom": [10.5, 10.5, 29.0], "elements": "O O O O O O Si Si O Si Si O Si Si O O O Si O O O O O Si O Si O O O O O O Si O O Si Si Si O Si O O O O Si O O O Si O O Si Si Si O Si O O O Si O Si O O O Si O O O Si O O O Hf O Hf O O Hf O O O O O Hf Hf O O O O O O Hf O Hf O O O O Hf O O O O O O Hf Hf Hf Hf O O Hf O O O Hf Hf O O O Hf O O O Hf Hf Hf O Hf O O O Hf Hf O O Hf O O O O O Hf O O Mg In O O In O In O O O Mg In O O In O In", "tags": "0100101101011100000011111000011001011101100101010000111000100011111111112112211222121222121121121111222111121211222221222121222221211211121121111111111111111111111", "positions_angstrom": [[6.141, 8.973, 7.542], [10.127, 3.766, 12.371], [9.391, 1.949, 9.301], [10.166, 5.298, 6.495], [1.154, 7.857, 10.125], [6.963, 2.756, 8.654], [8.333, 3.19, 9.454], [1.842, 0.394, 12.697], [1.742, 6.793, 5.723], [4.794, 8.717, 10.559], [8.683, 5.002, 7.102], [8.45, 0.258, 11.34], [8.598, 3.194, 12.607], [1.336, 10.123, 15.524], [5.403, 3.307, 6.696], [3.148, 7.397, 7.9], [1.824, 9.548, 8.225], [3.17, 6.574, 6.496], [3.683, 3.306, 8.674], [4.172, 9.455, 9.291], [5.958, 9.578, 11.219], [5.967, 0.366, 15.224], [2.133, 3.755, 13.172], [3.376, 3.61, 10.26], [5.459, 7.372, 10.02], [0.199, 6.823, 6.246], [8.494, 9.266, 6.818], [4.538, 7.1, 5.767], [6.724, 8.22, 5.246], [4.173, 2.617, 11.254], [1.107, 1.596, 11.897], [7.877, 6.436, 6.88], [0.592, 8.653, 8.812], [1.794, 3.703, 10.613], [10.077, 9.801, 9.295], [9.0, 0.404, 9.796], [1.918, 8.069, 11.555], [7.026, 10.419, 12.089], [7.638, 0.006, 9.056], [6.719, 5.565, 12.97], [5.216, 5.677, 13.672], [3.407, 5.007, 6.747], [8.854, 4.558, 8.675], [8.62, 1.981, 13.68], [5.357, 8.448, 6.185], [7.393, 4.09, 13.315], [4.016, 9.436, 6.527], [10.166, 6.044, 16.076], [8.147, 7.855, 6.036], [7.968, 3.675, 6.416], [6.979, 1.038, 6.708], [7.304, 10.127, 7.529], [4.543, 1.741, 12.594], [5.378, 5.803, 10.156], [7.316, 9.604, 13.441], [4.506, 4.257, 7.663], [0.11, 7.644, 7.648], [5.345, 5.358, 8.576], [7.729, 6.663, 13.528], [3.329, 9.028, 7.975], [9.567, 7.525, 5.268], [6.842, 2.643, 7.044], [8.059, 3.203, 11.044], [8.732, 7.974, 18.063], [3.555, 8.256, 11.496], [6.498, 9.39, 14.852], [3.944, 5.131, 10.718], [1.396, 0.648, 14.235], [6.451, 5.46, 11.32], [1.096, 3.213, 12.016], [1.346, 9.469, 12.161], [3.465, 0.515, 12.567], [10.375, 3.63, 23.752], [3.326, 9.16, 17.997], [10.393, 7.988, 19.992], [10.373, 10.321, 22.226], [5.123, 9.202, 21.939], [8.6, 5.206, 18.135], [5.173, 6.542, 19.537], [5.122, 6.48, 21.74], [5.124, 3.951, 21.93], [6.871, 3.631, 23.749], [3.458, 10.48, 20.14], [8.623, 9.206, 21.934], [5.143, 1.156, 19.634], [6.873, 5.069, 22.22], [10.376, 6.437, 23.692], [10.371, 1.187, 23.703], [3.632, 2.43, 19.638], [1.622, 9.201, 21.935], [10.43, 5.36, 19.951], [3.326, 5.365, 20.105], [1.622, 7.728, 23.323], [6.832, 5.357, 20.09], [4.927, 6.625, 15.917], [8.624, 3.956, 21.938], [6.857, 0.01, 20.065], [3.384, 7.797, 19.5], [1.2, 7.995, 17.855], [6.978, 9.066, 18.196], [5.131, 1.23, 21.742], [8.623, 6.483, 21.737], [3.37, 8.877, 23.754], [5.026, 10.441, 17.947], [4.957, 5.161, 17.926], [4.549, 2.462, 14.036], [8.414, 1.428, 19.548], [1.623, 2.482, 23.328], [8.597, 6.6, 19.625], [5.122, 7.73, 23.326], [8.506, 0.027, 18.131], [1.27, 3.051, 18.847], [10.375, 5.067, 22.22], [3.374, 6.434, 23.696], [1.628, 6.478, 21.738], [10.371, 8.878, 23.751], [3.373, 10.315, 22.225], [1.482, 6.896, 16.121], [6.872, 6.437, 23.695], [6.873, 8.879, 23.752], [8.624, 1.235, 21.742], [1.825, 1.351, 19.699], [1.625, 3.949, 21.934], [3.323, 7.666, 16.622], [3.374, 3.628, 23.751], [3.374, 5.067, 22.221], [8.622, 7.733, 23.322], [5.125, 2.483, 23.325], [3.376, 1.186, 23.695], [10.287, 9.406, 18.491], [1.619, 1.228, 21.745], [5.486, 7.733, 17.726], [2.931, 5.566, 15.182], [6.873, 10.321, 22.227], [10.418, 4.299, 17.879], [10.303, 0.386, 20.041], [3.553, 2.745, 16.704], [8.624, 2.483, 23.329], [1.689, 5.501, 17.843], [0.4, 3.314, 16.079], [6.878, 1.188, 23.703], [1.672, 10.34, 18.436], [2.823, 10.293, 16.18], [1.57, 6.743, 19.61], [5.364, 8.222, 14.818], [6.639, 2.466, 19.084], [4.364, 1.031, 16.084], [8.35, 6.836, 15.55], [6.711, 5.711, 16.116], [7.442, 2.718, 16.144], [9.324, 1.855, 16.027], [9.293, 2.611, 18.23], [3.27, 5.6, 13.009], [0.021, 0.124, 16.384], [1.077, 8.577, 15.118], [6.865, 7.848, 19.8], [6.649, 2.189, 14.424], [3.221, 4.024, 18.401], [6.134, 1.281, 12.443], [7.539, 8.82, 15.996], [2.333, 3.406, 15.238], [1.729, 6.784, 12.498], [6.884, 4.098, 17.62]]}, "structure_after_r2SCAN": {"cell_angstrom": [10.5, 10.5, 29.0], "elements": "O O O O O O Si Si O Si Si O Si Si O O O Si O O O O O Si O Si O O O O O O Si O O Si Si Si O Si O O O O Si O O O Si O O Si Si Si O Si O O O Si O Si O O O Si O O O Si O O O Hf O Hf O O Hf O O O O O Hf Hf O O O O O O Hf O Hf O O O O Hf O O O O O O Hf Hf Hf Hf O O Hf O O O Hf Hf O O O Hf O O O Hf Hf Hf O Hf O O O Hf Hf O O Hf O O O O O Hf O O Mg In O O In O In O O O Mg In O O In O In", "tags": "0100101101011100000011111000011001011101100101010000111000100011111111112112211222121222121121121111222111121211222221222121222221211211121121111111111111111111111", "positions_angstrom": [[6.141, 8.973, 7.542], [10.127, 3.839, 12.288], [9.391, 1.949, 9.301], [10.166, 5.298, 6.495], [1.158, 7.834, 10.099], [6.963, 2.756, 8.654], [8.334, 3.19, 9.443], [1.836, 0.501, 12.508], [1.742, 6.793, 5.723], [4.786, 8.726, 10.563], [8.683, 5.002, 7.102], [8.464, 0.309, 11.307], [8.613, 3.261, 12.559], [1.324, 10.27, 15.29], [5.403, 3.307, 6.696], [3.148, 7.397, 7.9], [1.824, 9.548, 8.225], [3.17, 6.574, 6.496], [3.683, 3.306, 8.674], [4.172, 9.455, 9.291], [5.94, 9.619, 11.183], [5.941, 0.459, 15.024], [2.147, 3.818, 13.013], [3.346, 3.687, 10.219], [5.482, 7.399, 10.016], [0.199, 6.823, 6.246], [8.494, 9.266, 6.818], [4.538, 7.1, 5.767], [6.724, 8.22, 5.246], [4.16, 2.706, 11.191], [1.112, 1.686, 11.67], [7.877, 6.436, 6.88], [0.592, 8.653, 8.812], [1.757, 3.836, 10.49], [10.077, 9.801, 9.295], [9.012, 0.411, 9.778], [1.891, 8.11, 11.534], [7.024, 10.483, 12.004], [7.638, 0.006, 9.056], [6.749, 5.628, 12.885], [5.232, 5.754, 13.539], [3.407, 5.007, 6.747], [8.854, 4.558, 8.675], [8.63, 2.036, 13.609], [5.357, 8.448, 6.185], [7.417, 4.159, 13.263], [4.016, 9.436, 6.527], [10.197, 6.163, 15.836], [8.147, 7.855, 6.036], [7.968, 3.675, 6.416], [6.979, 1.038, 6.708], [7.304, 10.127, 7.529], [4.538, 1.792, 12.487], [5.391, 5.83, 10.133], [7.362, 9.673, 13.333], [4.506, 4.257, 7.663], [0.11, 7.644, 7.648], [5.345, 5.358, 8.576], [7.77, 6.743, 13.368], [3.329, 9.028, 7.975], [9.567, 7.525, 5.268], [6.842, 2.643, 7.044], [8.048, 3.22, 11.018], [8.73, 8.151, 17.804], [3.544, 8.232, 11.484], [6.462, 9.478, 14.683], [3.929, 5.205, 10.679], [1.377, 0.826, 14.026], [6.485, 5.448, 11.241], [1.083, 3.298, 11.883], [1.344, 9.564, 12.003], [3.462, 0.57, 12.4], [10.369, 3.816, 23.458], [3.33, 9.329, 17.737], [10.395, 8.166, 19.718], [10.368, 10.507, 21.932], [5.118, 9.388, 21.645], [8.604, 5.395, 17.85], [5.159, 6.722, 19.262], [5.117, 6.666, 21.446], [5.118, 4.137, 21.636], [6.866, 3.817, 23.455], [3.458, 10.652, 19.844], [8.618, 9.392, 21.639], [5.127, 1.342, 19.354], [6.868, 5.255, 21.926], [10.37, 6.623, 23.397], [10.366, 1.373, 23.409], [3.619, 2.61, 19.397], [1.617, 9.387, 21.64], [10.425, 5.532, 19.664], [3.329, 5.542, 19.823], [1.617, 7.914, 23.029], [6.823, 5.521, 19.776], [4.912, 6.717, 15.708], [8.619, 4.142, 21.643], [6.846, 0.182, 19.775], [3.361, 7.967, 19.231], [1.18, 8.157, 17.563], [6.954, 9.248, 17.962], [5.126, 1.416, 21.448], [8.618, 6.669, 21.443], [3.365, 9.063, 23.46], [5.026, 10.612, 17.671], [4.927, 5.343, 17.643], [4.527, 2.505, 13.927], [8.403, 1.596, 19.28], [1.618, 2.668, 23.034], [8.598, 6.783, 19.345], [5.117, 7.916, 23.032], [8.491, 0.221, 17.834], [1.268, 3.219, 18.563], [10.37, 5.253, 21.926], [3.368, 6.62, 23.401], [1.622, 6.664, 21.443], [10.366, 9.064, 23.456], [3.368, 10.501, 21.931], [1.501, 7.049, 15.836], [6.867, 6.623, 23.4], [6.868, 9.065, 23.458], [8.619, 1.421, 21.448], [1.815, 1.522, 19.409], [1.62, 4.134, 21.639], [3.321, 7.798, 16.376], [3.369, 3.814, 23.456], [3.369, 5.253, 21.926], [8.617, 7.919, 23.028], [5.119, 2.669, 23.03], [3.37, 1.372, 23.401], [10.281, 9.577, 18.214], [1.614, 1.414, 21.451], [5.465, 7.907, 17.496], [2.952, 5.648, 15.006], [6.868, 10.507, 21.933], [10.413, 4.482, 17.602], [10.289, 0.564, 19.748], [3.536, 2.852, 16.516], [8.618, 2.669, 23.035], [1.69, 5.666, 17.574], [0.353, 3.431, 15.83], [6.872, 1.374, 23.408], [1.667, 10.495, 18.172], [2.814, 10.433, 15.93], [1.559, 6.923, 19.324], [5.339, 8.318, 14.585], [6.631, 2.648, 18.858], [4.351, 1.176, 15.854], [8.371, 6.974, 15.396], [6.724, 5.858, 15.911], [7.386, 2.824, 15.993], [9.277, 1.968, 15.854], [9.283, 2.806, 17.999], [3.277, 5.682, 12.872], [0.012, 0.246, 16.157], [1.081, 8.738, 14.849], [6.87, 8.024, 19.548], [6.629, 2.28, 14.297], [3.212, 4.196, 18.15], [6.131, 1.352, 12.318], [7.497, 8.933, 15.826], [2.292, 3.493, 15.073], [1.677, 6.871, 12.524], [6.876, 4.271, 17.424]]}, "run_times": ["melt and quench of 2 cells with the learned potential PET-MAD, 64 runs (163 atoms): 2,043 to 5,865 s each on 4 vCPUs (AMD EPYC, Intel Xeon).", "r²SCAN relaxation, 128 runs (163 atoms): 87 to 713 s each on 16 vCPUs (AMD EPYC, Intel Xeon).", "HSE06 single point, 4 runs (163 atoms): 634 to 851 s each on 16 vCPUs (AMD EPYC, Intel Xeon)."]}